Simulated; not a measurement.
{"series": "recombinative desorption, as the cover of the other sites changes (reaction: H* + H* → H₂(g); crystal: Si; face: (001)-2×1; top layers: with its top two layers of Ge; at neighbouring atoms of two dimers in one row (Ge–H and Ge–H))", "what_changes": "the cover of the other sites", "about": "These values are gathered from the members' own records, and the series may have further members that aren't given here. A pair of members is compared in the methods that have both. The methods disagree on it if two put it in opposite orders, each by more than any stated margin, and it's otherwise too close to tell if one is within that margin. Signs are counted likewise. A percentage is null where the mean size is within the margin. Agreement between methods doesn't show that they're right.", "quantities": [{"quantity": "the barrier from the lowest earlier minimum on the surface to the saddle, in eV", "methods_and_checks": [{"for": ["H"], "about": "Plane-wave PAW DFT on slabs in the DFT code, with no zero-point terms. A learned potential proposed the structures, r²SCAN+rVV10 converged them, and any other method is a single point on those. This sort of step missed our check against measurements. Against 6 measured barriers to the desorption of H₂ from Si, Ge and diamond, and of HCl and HBr from Ge, with zero-point terms added and the lowest of our mechanisms for each, r²SCAN+rVV10 was off by 0.33 eV on average (15% of their mean size), and too high in 4. On the same structures the error was 0.34 eV (15%) in HSE06-D3(BJ), 0.43 eV (19%) in rev-vdW-DF2, 0.49 eV (21%) in RPBE. Of 8 differences over 0.3 eV between those cases, r²SCAN+rVV10 had the right sign in 8, and was off by 0.63 eV (39%) on average. Most of the references rest on desorption peaks with an assumed prefactor, and are uncertain by about 15%. The largest misses, on diamond, are each for one mechanism. RPBE has no dispersion term, so can put a state that dispersion binds, as it does a large adsorbed molecule, far too high. The methods' agreement is therefore also counted without it. A value “on a cluster” is a hybrid's on the slab, corrected to the named method on a cluster that is cut from it, and so isn't independent of that hybrid's."}, {"for": ["none"], "about": "Plane-wave PAW DFT on slabs in the DFT code, with no zero-point terms. A learned potential proposed the structures, r²SCAN+rVV10 converged them, and any other method is a single point on those. This sort of step missed our check against measurements. Against 6 measured barriers to the desorption of H₂ from Si, Ge and diamond, and of HCl and HBr from Ge, with zero-point terms added and the lowest of our mechanisms for each, r²SCAN+rVV10 was off by 0.33 eV on average (15% of their mean size), and too high in 4. On the same structures the error was 0.34 eV (15%) in HSE06-D3(BJ), 0.43 eV (19%) in rev-vdW-DF2, 0.49 eV (21%) in RPBE. Of 8 differences over 0.3 eV between those cases, r²SCAN+rVV10 had the right sign in 8, and was off by 0.63 eV (39%) on average. Most of the references rest on desorption peaks with an assumed prefactor, and are uncertain by about 15%. The largest misses, on diamond, are each for one mechanism. RPBE has no dispersion term, so can put a state that dispersion binds, as it does a large adsorbed molecule, far too high. The methods' agreement is therefore also counted without it."}], "members": [{"member": "H", "r²SCAN+rVV10": 1.69, "HSE06-D3(BJ)": 1.72, "rev-vdW-DF2": 1.31, "RPBE": 1.37}, {"member": "none", "r²SCAN+rVV10": 1.41, "HSE06-D3(BJ)": 1.49, "rev-vdW-DF2": 1.18, "RPBE": 1.21}], "agreement": {"margin": 0.03, "all methods but RPBE": {"on_each_member's_sign": {"agree": 2, "disagree": 0}, "on_each_pair's_order": {"agree": 1, "disagree": 0}}, "all methods": {"on_each_member's_sign": {"agree": 2, "disagree": 0}, "on_each_pair's_order": {"agree": 1, "disagree": 0}}, "HSE06-D3(BJ) against r²SCAN+rVV10": {"on_each_member's_sign": {"agree": 2, "disagree": 0}, "on_each_pair's_order": {"agree": 1, "disagree": 0}, "mean_difference": 0.055, "mean_absolute_difference_as_percent_of_the_mean_size": 3.5, "mean_absolute_difference_in_changes_between_members_as_percent_of_their_mean_size": 17.9}, "rev-vdW-DF2 against r²SCAN+rVV10": {"on_each_member's_sign": {"agree": 2, "disagree": 0}, "on_each_pair's_order": {"agree": 1, "disagree": 0}, "mean_difference": -0.305, "mean_absolute_difference_as_percent_of_the_mean_size": 19.7, "mean_absolute_difference_in_changes_between_members_as_percent_of_their_mean_size": 53.6}, "RPBE against r²SCAN+rVV10": {"on_each_member's_sign": {"agree": 2, "disagree": 0}, "on_each_pair's_order": {"agree": 1, "disagree": 0}, "mean_difference": -0.26, "mean_absolute_difference_as_percent_of_the_mean_size": 16.8, "mean_absolute_difference_in_changes_between_members_as_percent_of_their_mean_size": 42.9}}}, {"quantity": "the largest rise on the whole way from the reactants to the products, any desorption included, in eV", "methods_and_checks": [{"for": ["H"], "about": "Plane-wave PAW DFT on slabs in the DFT code, with no zero-point terms. A learned potential proposed the structures, r²SCAN+rVV10 converged them, and any other method is a single point on those. This sort of step missed our check against measurements. Against 6 measured barriers to the desorption of H₂ from Si, Ge and diamond, and of HCl and HBr from Ge, with zero-point terms added and the lowest of our mechanisms for each, r²SCAN+rVV10 was off by 0.33 eV on average (15% of their mean size), and too high in 4. On the same structures the error was 0.34 eV (15%) in HSE06-D3(BJ), 0.43 eV (19%) in rev-vdW-DF2, 0.49 eV (21%) in RPBE. Of 8 differences over 0.3 eV between those cases, r²SCAN+rVV10 had the right sign in 8, and was off by 0.63 eV (39%) on average. Most of the references rest on desorption peaks with an assumed prefactor, and are uncertain by about 15%. The largest misses, on diamond, are each for one mechanism. RPBE has no dispersion term, so can put a state that dispersion binds, as it does a large adsorbed molecule, far too high. The methods' agreement is therefore also counted without it. A value “on a cluster” is a hybrid's on the slab, corrected to the named method on a cluster that is cut from it, and so isn't independent of that hybrid's."}, {"for": ["none"], "about": "Plane-wave PAW DFT on slabs in the DFT code, with no zero-point terms. A learned potential proposed the structures, r²SCAN+rVV10 converged them, and any other method is a single point on those. This sort of step missed our check against measurements. Against 6 measured barriers to the desorption of H₂ from Si, Ge and diamond, and of HCl and HBr from Ge, with zero-point terms added and the lowest of our mechanisms for each, r²SCAN+rVV10 was off by 0.33 eV on average (15% of their mean size), and too high in 4. On the same structures the error was 0.34 eV (15%) in HSE06-D3(BJ), 0.43 eV (19%) in rev-vdW-DF2, 0.49 eV (21%) in RPBE. Of 8 differences over 0.3 eV between those cases, r²SCAN+rVV10 had the right sign in 8, and was off by 0.63 eV (39%) on average. Most of the references rest on desorption peaks with an assumed prefactor, and are uncertain by about 15%. The largest misses, on diamond, are each for one mechanism. RPBE has no dispersion term, so can put a state that dispersion binds, as it does a large adsorbed molecule, far too high. The methods' agreement is therefore also counted without it."}], "members": [{"member": "H", "r²SCAN+rVV10": 1.72, "HSE06-D3(BJ)": 1.74, "rev-vdW-DF2": 1.38, "RPBE": 1.37, "ωB97M-V on a cluster": 1.86}, {"member": "none", "r²SCAN+rVV10": 1.41, "HSE06-D3(BJ)": 1.49, "rev-vdW-DF2": 1.18, "RPBE": 1.21}], "agreement": {"margin": 0.03, "all methods but RPBE and ωB97M-V on a cluster": {"on_each_member's_sign": {"agree": 2, "disagree": 0}, "on_each_pair's_order": {"agree": 1, "disagree": 0}}, "all methods": {"on_each_member's_sign": {"agree": 2, "disagree": 0}, "on_each_pair's_order": {"agree": 1, "disagree": 0}}, "HSE06-D3(BJ) against r²SCAN+rVV10": {"on_each_member's_sign": {"agree": 2, "disagree": 0}, "on_each_pair's_order": {"agree": 1, "disagree": 0}, "mean_difference": 0.05, "mean_absolute_difference_as_percent_of_the_mean_size": 3.2, "mean_absolute_difference_in_changes_between_members_as_percent_of_their_mean_size": 19.4}, "rev-vdW-DF2 against r²SCAN+rVV10": {"on_each_member's_sign": {"agree": 2, "disagree": 0}, "on_each_pair's_order": {"agree": 1, "disagree": 0}, "mean_difference": -0.285, "mean_absolute_difference_as_percent_of_the_mean_size": 18.2, "mean_absolute_difference_in_changes_between_members_as_percent_of_their_mean_size": 35.5}, "RPBE against r²SCAN+rVV10": {"on_each_member's_sign": {"agree": 2, "disagree": 0}, "on_each_pair's_order": {"agree": 1, "disagree": 0}, "mean_difference": -0.275, "mean_absolute_difference_as_percent_of_the_mean_size": 17.6, "mean_absolute_difference_in_changes_between_members_as_percent_of_their_mean_size": 48.4}}}, {"quantity": "the reaction energy, in eV", "methods_and_checks": [{"for": ["H"], "about": "Plane-wave PAW DFT on slabs in the DFT code, with no zero-point terms. A learned potential proposed the structures, r²SCAN+rVV10 converged them, and any other method is a single point on those. This sort of step missed our check against measurements. Against 6 measured barriers to the desorption of H₂ from Si, Ge and diamond, and of HCl and HBr from Ge, with zero-point terms added and the lowest of our mechanisms for each, r²SCAN+rVV10 was off by 0.33 eV on average (15% of their mean size), and too high in 4. On the same structures the error was 0.34 eV (15%) in HSE06-D3(BJ), 0.43 eV (19%) in rev-vdW-DF2, 0.49 eV (21%) in RPBE. Of 8 differences over 0.3 eV between those cases, r²SCAN+rVV10 had the right sign in 8, and was off by 0.63 eV (39%) on average. Most of the references rest on desorption peaks with an assumed prefactor, and are uncertain by about 15%. The largest misses, on diamond, are each for one mechanism. RPBE has no dispersion term, so can put a state that dispersion binds, as it does a large adsorbed molecule, far too high. The methods' agreement is therefore also counted without it. A value “on a cluster” is a hybrid's on the slab, corrected to the named method on a cluster that is cut from it, and so isn't independent of that hybrid's."}, {"for": ["none"], "about": "Plane-wave PAW DFT on slabs in the DFT code, with no zero-point terms. A learned potential proposed the structures, r²SCAN+rVV10 converged them, and any other method is a single point on those. This sort of step missed our check against measurements. Against 6 measured barriers to the desorption of H₂ from Si, Ge and diamond, and of HCl and HBr from Ge, with zero-point terms added and the lowest of our mechanisms for each, r²SCAN+rVV10 was off by 0.33 eV on average (15% of their mean size), and too high in 4. On the same structures the error was 0.34 eV (15%) in HSE06-D3(BJ), 0.43 eV (19%) in rev-vdW-DF2, 0.49 eV (21%) in RPBE. Of 8 differences over 0.3 eV between those cases, r²SCAN+rVV10 had the right sign in 8, and was off by 0.63 eV (39%) on average. Most of the references rest on desorption peaks with an assumed prefactor, and are uncertain by about 15%. The largest misses, on diamond, are each for one mechanism. RPBE has no dispersion term, so can put a state that dispersion binds, as it does a large adsorbed molecule, far too high. The methods' agreement is therefore also counted without it."}], "members": [{"member": "H", "r²SCAN+rVV10": 1.72, "HSE06-D3(BJ)": 1.74, "rev-vdW-DF2": 1.26, "RPBE": 1.15, "ωB97M-V on a cluster": 1.86}, {"member": "none", "r²SCAN+rVV10": 0.95, "HSE06-D3(BJ)": 0.9, "rev-vdW-DF2": 0.58, "RPBE": 0.4}], "agreement": {"margin": 0.03, "all methods but RPBE and ωB97M-V on a cluster": {"on_each_member's_sign": {"agree": 2, "disagree": 0}, "on_each_pair's_order": {"agree": 1, "disagree": 0}}, "all methods": {"on_each_member's_sign": {"agree": 2, "disagree": 0}, "on_each_pair's_order": {"agree": 1, "disagree": 0}}, "HSE06-D3(BJ) against r²SCAN+rVV10": {"on_each_member's_sign": {"agree": 2, "disagree": 0}, "on_each_pair's_order": {"agree": 1, "disagree": 0}, "mean_difference": -0.015, "mean_absolute_difference_as_percent_of_the_mean_size": 2.6, "mean_absolute_difference_in_changes_between_members_as_percent_of_their_mean_size": 9.1}, "rev-vdW-DF2 against r²SCAN+rVV10": {"on_each_member's_sign": {"agree": 2, "disagree": 0}, "on_each_pair's_order": {"agree": 1, "disagree": 0}, "mean_difference": -0.415, "mean_absolute_difference_as_percent_of_the_mean_size": 31.1, "mean_absolute_difference_in_changes_between_members_as_percent_of_their_mean_size": 11.7}, "RPBE against r²SCAN+rVV10": {"on_each_member's_sign": {"agree": 2, "disagree": 0}, "on_each_pair's_order": {"agree": 1, "disagree": 0}, "mean_difference": -0.56, "mean_absolute_difference_as_percent_of_the_mean_size": 41.9, "mean_absolute_difference_in_changes_between_members_as_percent_of_their_mean_size": 2.6}}}]}